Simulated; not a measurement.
{"formula": "CrSbO2F6", "space_group": "P-1", "property": "magnetic ground state among collinear orders", "method": {"name": "r²SCAN+U+rVV10 (U = 1 eV on Cr)", "program": "dft", "known_error": "On oxides and halides with a U in our tests, it told rightly whether a magnet has a net moment or is an antiferromagnet in 158 of 184, missed measured ordered moments by 0.3 μB on average, and gave an order to 10 of 11 that really have none."}, "notes": ["The moments are spins alone, and a site's is that within a sphere whose radius is about 0.4 of its atom's shortest bond.", "The values with spin–orbit coupling rest on a further run, with no atom moved and the spins started along c. All the others leave it out.", "In our tests on five chlorides and bromides, the gap in r²SCAN with a U was up to 1.5 eV too narrow. We have tested no fluoride, whose gap may be several eV too narrow."], "caution": "Some of these results are doubtful; see the notes after them.", "values": {"magnetic_order": "antiferromagnetic", "kind_of_order_is_decided_in_this_method": true, "net_moment_μB_per_formula_unit": 0.0, "site_moments_μB": {"Cr": [0.8, -0.8]}, "with_spin_orbit": {"sizes_of_spin_moments_μB": {"Cr": 0.8}}, "without_it_on_the_same_k_points": {"sizes_of_spin_moments_μB": {"Cr": 0.8}}, "list_of_orders": [{"order": "the ground state's order (spins opposed in all of the Cr–Cr pairs at 4.69 Å, all at 4.91 Å, none at 5.23 Å and none at 5.30 Å)", "energy_meV_per_magnetic_atom": -9.8}, {"order": "spins opposed in all of the Cr–Cr pairs at 4.69 Å, all at 4.91 Å, all at 5.23 Å and none at 5.30 Å", "energy_meV_per_magnetic_atom": -9.8}, {"order": "spins opposed in none of the Cr–Cr pairs at 4.69 Å, all at 4.91 Å, none at 5.23 Å and none at 5.30 Å", "energy_meV_per_magnetic_atom": -9.4}, {"order": "spins opposed in none of the Cr–Cr pairs at 4.69 Å, all at 4.91 Å, all at 5.23 Å and none at 5.30 Å", "energy_meV_per_magnetic_atom": -9.4}, {"order": "parallel spins", "energy_meV_per_magnetic_atom": 0}]}, "structure": {"cell": {"a": 5.652, "b": 6.658, "c": 7.166, "alpha": 87.32, "beta": 68.91, "gamma": 89.77}, "sites": [["Cr", "2i", 0.1748, 0.2181, 0.2169], ["Sb", "2i", 0.3907, 0.756, 0.2575], ["O", "2i", 0.1537, 0.9646, 0.2217], ["O", "2i", 0.4576, 0.2746, 0.0382], ["F", "2i", 0.018, 0.7083, 0.908], ["F", "2i", 0.1438, 0.5591, 0.258], ["F", "2i", 0.2218, 0.7775, 0.5394], ["F", "2i", 0.2312, 0.2423, 0.4334], ["F", "2i", 0.3716, 0.0434, 0.7551], ["F", "2i", 0.3998, 0.4466, 0.7075]], "relaxed_in": "r²SCAN+U+rVV10 (U = 1 eV on Cr)", "starting_structure": "a calculated one from the Open Quantum Materials Database"}, "ground_state": {"method": "r²SCAN+U+rVV10", "program": "dft", "energy_above_hull_meV_per_atom": 132}, "notes_on_the_results": {"notes": ["By their coarse meshes of k-points, the list's energies can be several meV off.", "Spins are opposed in all of the Cr–Cr pairs at 4.69 Å and in all at 4.91 Å. The spins form (−1 1 1) layers 1.7 Å apart, two up and two down.", "This is the lowest state found from 22 collinear starts. The list's distances and energies, per Cr, are from rougher runs with fewer k-points, on the structure relaxed from parallel spins. With the two compared states relaxed and with the full k-points, this state lies 10.1 meV per Cr below parallel spins. The list leaves out further states, from −9.4 up.", "The electrons with a U may settle in several states, and this is the lowest that a search found in this cell."]}}